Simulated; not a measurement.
{"formula": "La8Ga2Bi", "space_group": "C2/m", "property": "Bader charges", "method": {"name": "r²SCAN, with Bader's analysis of the density", "program": "our DFT code", "known_error": "In our tests on over 100 crystals, our DFT code's and VASP's mean charges of an element differed by 0.01 e in the median, and by about 0.3 e at most, in perchlorates, where our DFT code's match a calculation with all the electrons."}, "notes": ["Sites are numbered by element in the order of the structure's list, and are given only where an element's atoms differ by 0.05 e or more.", "A Bader charge is not an oxidation state: in a salt it's usually smaller, and in an alloy it also counts how the atoms share the space.", "Our own script averages the atoms' charges, and gives any maximum of the density on a bond between two like atoms of a non-metal or metalloid to those atoms.", "Electrons between the atoms, as in an electride, count as an atom's unless the density has a maximum there.", "The values leave out spin–orbit coupling."], "values": {"mean_charges_e": {"La": 0.61, "Ga": -1.63, "Bi": -1.59}, "charges_of_unlike_sites_e": {"La1": 0.72, "La2": 0.6, "La3": 0.73, "La4": 0.38}, "mean_basin_volumes_Å3": {"La": 30.0, "Ga": 31.2, "Bi": 44.6}}, "structure": {"cell": {"a": 18.049, "b": 4.926, "c": 8.381, "beta": 111.19}, "sites": [["La", "4i", 0.1111, 0, 0.44], ["La", "4i", 0.172, 0, 0.9259], ["La", "4i", 0.3356, 0, 0.74], ["La", "4i", 0.4431, 0, 0.2629], ["Ga", "4i", 0.2815, 0, 0.3204], ["Bi", "2a", 0, 0, 0]], "relaxed_in": "r²SCAN", "starting_structure": "a calculated one from the Alexandria database"}, "ground_state": {"method": "r²SCAN", "program": "our DFT code", "energy_above_hull_meV_per_atom": 67, "magnetic_order": "none"}, "run_times": {"this_property": ["Our DFT code, r²SCAN single point with Bader charges (11 atoms, 288 k-points): 24 s on 16 vCPUs (AMD EPYC)."]}}